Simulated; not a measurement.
{"formula": "RbAuTe", "space_group": "P6_3/mmc", "property": "band gap", "method": {"name": "HSE06, without phonons or spin–orbit coupling, but for the values that name the coupling", "program": "dft", "known_error": "In our tests HSE06 closed several narrow gaps, of up to 0.3 eV, and an optical one of 0.75 eV. A zero can also be false where the real crystal has a lower symmetry."}, "notes": ["The calculation keeps the crystal's symmetry, so it could miss a gap that needs orbitals or charges to order, or atoms to pair.", "The remaining notes are on the crystal's structure and ground state.", "The measured crystal that matches it was made under high pressure, and may be only metastable at normal pressure."], "caution": "The crystal's structure or ground state is in some doubt; see the notes after the results.", "structure": {"cell": {"a": 4.713, "c": 10.223}, "sites": [["Rb", "2a", 0, 0, 0], ["Au", "2c", "1/3", "2/3", 0.25], ["Te", "2d", "1/3", "2/3", 0.75]], "relaxed_in": "r²SCAN+rVV10", "starting_structure": "a measured one from the Crystallography Open Database"}, "values": {"band_gap_eV": 0.0, "band_gap_with_spin_orbit_eV": 0.0}, "ground_state": {"method": "r²SCAN+rVV10", "program": "dft", "energy_above_hull_meV_per_atom": 0, "band_gap_eV": 0.0, "band_gap_with_spin_orbit_eV": 0.0, "magnetic_order": "none"}, "notes_on_the_results": {"notes": ["The bands touch, cross or nearly do, so any gap is under 0.05 eV.", "The band edges aren't followed once the gap has closed, so how far the bands overlap or have crossed is unknown.", "When HSE06 is made self-consistent with spin–orbit coupling, any gap is still under 0.05 eV.", "The remaining notes are on the crystal's structure and ground state.", "The ground state's bands, in r²SCAN+rVV10, touch or overlap only slightly, and that functional can close a real gap."]}, "run_times": {"this_property": ["HSE06 single point with band energies (6 atoms, 108 k-points, bands at 2 k-points): 44 s on 16 vCPUs (AMD EPYC).", "HSE06+SOC single point with band energies, 2 runs (6 atoms, 108 k-points): 3.6 min (bands at 2 k-points) and 6.6 min (bands at 5 k-points) on 16 vCPUs (AMD EPYC).", "Together these used 2.9 vCPU-hours."]}}